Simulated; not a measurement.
{"formula": "Ba2ScGaSe5", "space_group": "Cmc2_1", "property": "lattice thermal conductivity", "of": {"temperature_K": 300}, "method": {"name": "the phonons' Boltzmann equation with three-phonon, four-phonon and isotope scattering, and wave-like tunnelling between branches, on forces from r²SCAN+rVV10", "program": "The DFT code, phono3py 4.13 and FourPhonon 1.3, with our own scripts for the force constants", "known_error": "In our test of r²SCAN near 300 K on 44 crystals that are bonded in three dimensions, it lay typically 13% above single crystals' measured values and 50% above polycrystals', and one in ten was off by a factor of 2."}, "notes": ["The crystal is taken as perfectly ordered, and any mixing of its elements on one kind of site, as in a solid solution, would usually lower the conductivity, and greatly if their masses differ widely.", "The conductivity is a mean over directions, for the perfect lattice as it is at 0 K, whether or not that survives to this temperature.", "The force constants were fitted to the forces in 78 randomly displaced supercells, with Born charges found by perturbation theory with r²SCAN.", "The strongest bonds set the cubic forces' share, which says little of a loosely held atom.", "The carriers' medians are weighted by the heat that each mode carries, and that of the free path needn't be the product of the other two. These medians follow whichever modes still carry the heat, so more scattering can raise them.", "The carriers' speed along a direction is only its part that way, and the figures that name no direction are of the mean.", "Branches are counted from the lowest at each wavevector.", "The phonons' mesh has 390 wavevectors, and a listed mode's share of the heat is that of all its equivalent wavevectors together. The modes nearest Γ also stand for the longer waves that the mesh misses, so their shares, and those of the lowest frequencies, depend on the mesh.", "Tunnelling between branches is in the conductivity, and is left out of the shares of the heat and of the medians.", "An element's sites are numbered in the order in which the structure lists them.", "Wavevectors q are in the reciprocal axes of the conventional cell. After ≡ comes the shortest equivalent one.", "The remaining notes are on the crystal's structure and ground state.", "The gap in r²SCAN+rVV10 is typically 20 to 30% too narrow, by our tests."], "structure": {"cell": {"a": 4.107, "b": 18.608, "c": 13.159}, "sites": [["Ba", "4a", 0, 0.1216, 0], ["Ba", "4a", 0, 0.131, 0.3673], ["Sc", "4a", 0, 0.2073, 0.6631], ["Ga", "4a", 0, 0.4395, 0.2556], ["Se", "4a", 0, 0.05, 0.6501], ["Se", "4a", 0, 0.296, 0.0307], ["Se", "4a", 0, 0.3122, 0.3079], ["Se", "4a", 0, 0.3459, 0.6813], ["Se", "4a", 0, 0.5008, 0.4118]], "relaxed_in": "r²SCAN+rVV10", "starting_structure": "a calculated one from the Alexandria database"}, "values": {"conductivity_W_per_m_K": 1.9, "conductivity_by_axis_W_per_m_K": {"a": 3.5, "b": 0.98, "c": 1.4}, "isotopically_pure_conductivity_W_per_m_K": 2.0, "conductivity_in_100_nm_grains_W_per_m_K": 1.4, "conductivity_by_axis_within_one_100_nm_grain_W_per_m_K": {"a": 2.7, "b": 0.65, "c": 0.96}, "frequency_below_which_heat_is_carried_in_100_nm_grains_cm-1": {"50%": 47, "90%": 130}, "percent_of_heat_by_the_lowest_three_branches_in_100_nm_grains": 44, "lattice_thermal_diffusivity_mm2_per_s": 1.4, "isochoric_heat_capacity_MJ_per_m3_K": 1.42, "heat_carriers": {"median_free_path_nm": 23, "median_speed_km_per_s": 1.7, "median_lifetime_ps": 12, "percent_of_heat_capacity_that_carries_half_the_heat": 1.3}, "heat_carriers_along_the_best_direction": {"median_speed_km_per_s": 1.4, "median_lifetime_ps": 9.7, "percent_of_heat_capacity_that_carries_half_the_heat": 1.7}, "heat_carriers_along_the_worst_direction": {"median_speed_km_per_s": 1.4, "median_lifetime_ps": 24, "percent_of_heat_capacity_that_carries_half_the_heat": 0.17}, "frequency_below_which_heat_is_carried_cm-1": {"50%": 38, "90%": 105}, "percent_of_heat_by_frequency_cm-1": {"0 to 20": 23, "20 to 40": 31, "40 to 60": 18, "60 to 80": 10, "80 to 100": 7, "100 to 120": 3, "120 to 140": 2, "140 to 160": 1, "160 to 180": 0, "over 180": 5}, "percent_of_heat_by_branch": {"1": 20, "2": 17, "3": 18, "4": 8, "5": 4, "6": 2, "7 to 54": 30}, "modes_that_carry_the_most_heat": [{"branch": 1, "at": "q = (1/13, 0, 1/5)", "equivalent_wavevectors": 4, "frequency_cm-1": 16, "speed_km_per_s": 2.1, "lifetime_ps": 88, "percent_of_heat": 2.9}, {"branch": 3, "at": "q = (0, 0, 1/5)", "equivalent_wavevectors": 2, "frequency_cm-1": 18, "speed_km_per_s": 3.3, "lifetime_ps": 70, "percent_of_heat": 2.9}, {"branch": 3, "at": "q = (1/13, 0, 0)", "equivalent_wavevectors": 2, "frequency_cm-1": 26, "speed_km_per_s": 4.0, "lifetime_ps": 34, "percent_of_heat": 2.6}, {"branch": 3, "at": "q = (1/13, 1/3, 0)", "equivalent_wavevectors": 4, "frequency_cm-1": 33, "speed_km_per_s": 3.7, "lifetime_ps": 19, "percent_of_heat": 2.1}, {"branch": 4, "at": "q = (1/13, 1/3, 1/5)", "equivalent_wavevectors": 8, "frequency_cm-1": 39, "speed_km_per_s": 3.5, "lifetime_ps": 12, "percent_of_heat": 1.9}, {"branch": 3, "at": "q = (0, 1/3, 1/5)", "equivalent_wavevectors": 4, "frequency_cm-1": 26, "speed_km_per_s": 3.1, "lifetime_ps": 26, "percent_of_heat": 1.9}, {"branch": 2, "at": "q = (1/13, 1/3, 1/5)", "equivalent_wavevectors": 8, "frequency_cm-1": 21, "speed_km_per_s": 2.0, "lifetime_ps": 35, "percent_of_heat": 1.8}, {"branch": 3, "at": "q = (0, 1/3, 0)", "equivalent_wavevectors": 2, "frequency_cm-1": 19, "speed_km_per_s": 3.0, "lifetime_ps": 43, "percent_of_heat": 1.8}], "heat_capacity_weighted_anharmonic_linewidth_percent_of_frequency": 1.6, "cubic_forces_at_classical_thermal_displacements_percent_of_harmonic": 20, "four_phonon_percent_of_heat_carrying_phonons_scattering": 7, "tunnelling_percent_of_conductivity": 7}, "ground_state": {"method": "r²SCAN+rVV10", "program": "dft", "energy_above_hull_meV_per_atom": 4, "magnetic_order": "none"}, "notes_on_the_results": {"notes": ["The conductivity would be 7% higher without four-phonon scattering, and 2% lower in the relaxation-time approximation.", "Our own correction for the longest sound waves, which phono3py's mesh samples poorly, gives 12% of the conductivity.", "The grains' walls are taken to scatter every phonon. The conductivity in grains includes 0.13 W/(m K) of tunnelling, which was calculated again with the walls' scattering added to the modes' widths. The values by axis within one grain include tunnelling.", "Tunnelling isn't calculated again for the mean values without four-phonon scattering and with one isotope of each element, but is held at 0.13 W/(m K).", "By the fitted force constants, the lowest optical mode at Γ is 33 cm⁻¹, with 54% of its kinetic energy on Se (20% on Se1 and 13% on Se2) and 33% on Ba (17% on Ba1 and 17% on Ba2); and the lowest mode of the waves that double the cell, at the zone-boundary point q = (1, 0, 0) ≡ (0, 1, 0), is 22 cm⁻¹, moving the atoms mostly along c, with 52% of its kinetic energy on Ba (30% on Ba2 and 22% on Ba1) and 40% on Se (14% on Se4 and 13% on Se2). Under 40 cm⁻¹ the fit can be off by tens of cm⁻¹, and can hide a weak instability. A mode can be low because its atoms are heavy, so these shares needn't show which atom is held most loosely.", "A separate calculation of its harmonic spectrum, by frozen waves, found no imaginary mode at its own wavevectors."]}, "run_times": {"this_property": ["Drawing of randomly displaced supercells: 2 s on 4 vCPUs (AMD EPYC).", "r²SCAN+rVV10 single point, 82 runs: from 13 s (72 atoms, 4 k-points) to 2.3 min (90 atoms, 2×2×2 k-mesh) on 16 vCPUs, summing to 43 min.", "r²SCAN DFPT permittivity and Born charges with their ground state (18 atoms, 40 k-points, further k-points of its own for the field's response): 79 s on 16 vCPUs (Intel Xeon).", "phono3py and FourPhonon, phonon Boltzmann transport with three-phonon scattering and randomly sampled four-phonon processes, after a fit of force constants to given forces (18 atoms, 390 three-phonon q-points): 5.0 min on 16 vCPUs (AMD EPYC).", "Together these used 13 vCPU-hours."]}}